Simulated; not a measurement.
{"formula": "Sr4Pd3Sn", "space_group": "Pmm2", "property": "optical response and colour of a metal", "method": {"name": "r²SCAN", "program": "dft", "known_error": "In our tests on 21 metals, its reflectance near 633 nm missed the measured one by 4 percentage points in the median, but by 19 to 28 in copper, TiN and AuAl₂, and in an earlier test by 38 in VN."}, "notes": ["The spectrum is that of independent particles, without local fields or spin–orbit coupling. The free electrons' damping isn't calculated, but taken as 0.1 eV. The transitions between bands are smeared by 0.1 eV, and their lifetimes, which would smooth peaks and dips, are left out.", "A reflectance is a flat surface's at normal incidence, and the colour is that of its mirror reflection in daylight. They and ε are means over polarisations. The film is free-standing and has that mean ε, and the sunlight is AM1.5G. The sphere is far smaller than the wavelength, and a value for a range is a mean over photon energy.", "The lowest plasmon is taken as the first energy at which ε₁ rises through zero with an ε₂ under 2, or under 5 if that zero is sharp. The strongest peak of energy loss can lie far higher."], "structure": {"cell": {"a": 4.407, "b": 4.727, "c": 11.391}, "sites": [["Sr", "1a", 0, 0, 0], ["Sr", "1b", 0, 0.5, 0.3034], ["Sr", "1c", 0.5, 0, 0.5145], ["Sr", "1d", 0.5, 0.5, 0.7758], ["Pd", "1a", 0, 0, 0.7125], ["Pd", "1b", 0, 0.5, 0.5782], ["Pd", "1c", 0.5, 0, 0.2042], ["Sn", "1d", 0.5, 0.5, 0.09]], "relaxed_in": "r²SCAN", "starting_structure": "a calculated one from the Alexandria database"}, "values": {"unscreened_plasma_energy_of_free_electrons_eV": 2.81, "least_unscreened_plasma_energy_over_polarisations_eV": 1.56, "polarisation_of_plasmon_and_onset": "along b", "lowest_plasmon_eV": 6.68, "interband_onset_eV": null, "reflectance_percent": {"450 nm": 41, "550 nm": 45, "633 nm": 44, "650 nm": 44}, "permittivity_at_633_nm": {"ε1": 1.2, "ε2": 11}, "interband_ε2": {"0.5 eV": 40, "0.75 eV": 28, "1 eV": 17, "1.25 eV": 14, "1.5 eV": 14, "2 eV": 11, "3 eV": 8.5, "5 eV": 3.5}, "colour_CIELAB": {"L*": 73, "a*": -1, "b*": 3, "C*": 3}, "sunlight_absorbed_by_an_opaque_piece_percent": 50, "daylight_through_a_10_nm_film_percent": 40, "width_of_hyperbolic_range_eV": 0.0, "absorption_of_a_small_sphere_in_water_um2_per_um3": {"400 to 700 nm": 25, "700 to 1350 nm": 9.5}, "mean_interband_ε2_from_800_to_2500_nm": 22}, "ground_state": {"method": "r²SCAN", "program": "dft", "energy_above_hull_meV_per_atom": 78, "magnetic_order": "none"}, "notes_on_the_results": {"notes": ["The free electrons' plasma energy is 2.81 eV (3.2 along a, 3.3 along b and 1.6 along c). The plasmon is given for light polarised along b, where the crystal conducts best. With the transitions between bands, the lowest plasmon lies at 6.68 eV, where that polarisation's ε₁ rises through zero and ε₂, with the free electrons' part, is 1.5. By axis, the lowest plasmons are: none under 8 eV (a zero at 1.59 eV is too damped) along a, 6.68 eV along b and none under 8 eV (a zero at 0.22 eV is too damped) along c.", "For light polarised along b, the ε₂ of the transitions between bands is already over 1 at 0.3 eV, the lowest energy that is looked at, so no onset is given. A clear window, in which it stays under 1 just above the plasmon, is looked for only where the plasmon lies under 5 eV.", "At 633 nm, by axis, ε is 2.8 + 8.3i along a, −5.2 + 10i along b and 5.9 + 13i along c. Depending on the polarisation, it reflects 34% along a, 56% along b and 41% along c, a contrast of 22 points.", "The absorption of a small sphere of it in water has no strong, clear peak between 0.5 and 5 eV, but rises to 103 μm² per μm³ by 5 eV. The sphere's plasmon needs ε₁ near −3.5 and a small ε₂.", "From 0.3 eV, the lowest energy that is looked at, to 2.87 eV, ε₁ is negative for one polarisation and positive for another, and that is the widest of several such stretches. But to count as hyperbolic it has to be larger in size than ε₂ in both, and no such range is 0.05 eV wide. Within that stretch it comes nearest at 0.44 eV, where ε is −36 + 35i along a, −37 + 76i along b and 20 + 34i along c."]}, "run_times": {"this_property": ["r²SCAN single point with independent-particle optics (8 atoms, 252 k-points, 126-point k-mesh for the optics, 155 bands, k·p interpolation between the k-points): 2.3 min on 4 vCPUs (AMD EPYC)."]}}